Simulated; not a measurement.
{"formula": "YCoF6", "space_group": "C2", "property": "band gap", "method": {"name": "HSE06, without phonons or spin–orbit coupling", "program": "dft", "known_error": "In our tests on 44 magnetic insulators of 3d metals, HSE06 missed the measured gap, mostly an edge of absorption, by 0.7 eV on average, and was usually too wide."}, "notes": ["Whether the gap is direct is judged in the zone of the magnetic cell, which is twice as large as the crystal's primitive cell and folds its bands.", "Excitations within a partly filled d shell can absorb light far below this gap.", "The remaining notes are on the crystal's structure and ground state.", "r²SCAN+U can choose the wrong magnetic order, or give one to a crystal that really has none.", "With a U, an order of the d orbitals can distort a crystal far more than it really does."], "caution": "The crystal's structure or ground state is in some doubt; see the notes after the results.", "values": {"band_gap_eV": 4.14, "gap_type": "indirect, but nearly direct", "least_direct_gap_eV": 4.15, "sizes_of_the_largest_moments_within_atomic_spheres_μB": {"Co": 3.23, "F": 0.11}}, "structure": {"cell": {"a": 5.166, "b": 8.736, "c": 4.914, "beta": 90.02}, "sites": [["Y", "2a", 0, 0, 0], ["Co", "2b", 0, 0.3366, 0.5], ["F", "4c", 0.1414, 0.182, 0.7312], ["F", "4c", 0.1612, 0.4813, 0.7326], ["F", "4c", 0.199, 0.84, 0.7352]], "relaxed_in": "r²SCAN+U (U = 2.3 eV on Co)", "starting_structure": "a calculated one from the Alexandria database"}, "ground_state": {"method": "r²SCAN+U", "program": "dft", "energy_above_hull_meV_per_atom": 68, "band_gap_eV": 2.51, "magnetic_order": "antiferromagnetic"}, "notes_on_the_results": {"notes": ["The remaining notes are on the crystal's structure and ground state.", "The crystal's relaxation began in space group P312 with 8 atoms in the primitive cell, and didn't keep that symmetry."]}, "run_times": {"this_property": ["HSE06 single point with band energies (16 atoms, 32 k-points, bands at 4 k-points, spin-polarised): 66 s on 16 vCPUs (AMD EPYC)."]}}